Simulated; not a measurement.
{"formula": "K4NdAc3S8", "space_group": "R-3m", "property": "electric field gradients and quadrupole couplings", "method": {"name": "r²SCAN+rVV10", "program": "our DFT code", "known_error": "In our tests on 74 crystals, 83 quadrupole couplings of various elements lay typically 10% from the measured ones, and within 25% four times in five, though small ones can be far off."}, "notes": ["The gradients are for atoms at rest. Vzz is the tensor's principal value of largest size. A coupling is the size of eQVzz/h, for the isotope's tabulated quadrupole moment Q (Stone, IAEA, INDC(NDS)-0833, 2021). A site's number counts its element's sites in the structure's order.", "We haven't compared a gradient at Ac with measurement, so the known error doesn't cover it.", "Any hyperfine field from the 4f moments of Nd is left out.", "The values leave out spin–orbit coupling.", "The remaining notes are on the crystal's structure and ground state.", "Nd is calculated as trivalent, with its 4f electrons held in the core, so their moment and levels are left out. Its PAW file is pslibrary's, regenerated with an added f projector that was set by agreement with VASP.", "The gap in r²SCAN+rVV10 is usually too narrow, but the 4f levels that are left out, above all Pr's and Tb's, can really lie inside a wide gap, and make the real one narrower still.", "The ground state's values with spin–orbit coupling are our DFT code's without it, plus the changes that VASP finds in r²SCAN, since our DFT code can't add it with our PAW files that hold 4f electrons in the core."], "structure": {"cell": {"a": 8.702, "c": 21.871}, "sites": [["K", "3a", 0, 0, 0], ["K", "9e", 0.5, 0, 0], ["Nd", "3b", 0, 0, 0.5], ["Ac", "9d", 0.5, 0, 0.5], ["S", "6c", 0, 0, 0.2401], ["S", "18h", 0.1615, 0.8385, 0.5716]], "relaxed_in": "r²SCAN+rVV10", "starting_structure": "a calculated one from the Alexandria database"}, "values": {"sites": {"K1": {"Vzz_1e21_V_per_m2": -0.52, "asymmetry": 0.0, "Vzz_axis": "along c", "isotope": "39K", "quadrupole_coupling_size_MHz": 0.759, "highest_NQR_line_MHz": 0.379}, "K2": {"Vzz_1e21_V_per_m2": -0.91, "asymmetry": 0.35, "Vzz_axis": "at 46° to its shortest bond (to S)", "isotope": "39K", "quadrupole_coupling_size_MHz": 1.33, "highest_NQR_line_MHz": 0.68}, "Nd": {"Vzz_1e21_V_per_m2": null}, "Ac": {"Vzz_1e21_V_per_m2": 14.3, "asymmetry": 0.25}, "S1": {"Vzz_1e21_V_per_m2": 0.64, "asymmetry": 0.0, "isotope": "33S", "quadrupole_coupling_size_MHz": 1.08, "highest_NQR_line_MHz": 0.538}, "S2": {"Vzz_1e21_V_per_m2": 1.41, "asymmetry": 0.33, "isotope": "33S", "quadrupole_coupling_size_MHz": 2.37, "highest_NQR_line_MHz": 1.2}}}, "ground_state": {"method": "r²SCAN+rVV10", "program": "our DFT code", "energy_above_hull_meV_per_atom": 6, "magnetic_order_without_4f_moments": "none"}, "notes_on_the_results": {"notes": ["In 10²¹ V/m², Vzz comes out as +4.12 (asymmetry 0.00) at Nd. That isn't given as a value, since the 4f electrons are frozen as a round shell, which leaves out their own gradient."]}, "run_times": {"this_property": ["Our DFT code, r²SCAN+rVV10 single point with electric field gradients (16 atoms, 108 k-points): 12 s on 16 vCPUs (Intel Xeon)."]}}